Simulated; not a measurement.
{"material": "amorphous SiO₂/largely crystalline HfO₂ with an oxide layer of 75% Y and 25% Lu", "family": "dipole layers between amorphous silica and largely crystalline hafnia", "design": {"dopant": "Y", "codopant": "Lu", "share": 25}, "added_cations_1e14_per_cm2": {"Lu": 1.81, "Y": 5.44}, "method": "Learned potentials made this structure. NEP89 quenched the two films, and PET-MAD relaxed them, and then, with every mass set to 25 u, melted the middle of the stack at 5000 K, held it at 3200 K for 4.5 ps, cooled it to 1400 K in 9 ps and then to 100 K, and relaxed it. r²SCAN at 500 eV (PAW, Γ point, dipole correction) then relaxed it for up to 12 steps, towards 0.12 eV/Å. Atoms tagged 0 stayed where the potentials put them, and those tagged 2 moved as one body. The undoped stacks' and crystalline oxides' values were calculated beforehand in the DFT code, with the same PAW files. A threshold shift is the vacuum step of a blank, which is the same stack with a layer of HfO₂, less this stack's.", "check_against_measurements": "This method missed its check: for six elements, differences between mean shifts were 0.32 V off, where 0.25 was allowed and predicting no change gives 0.44. That supports a large change's direction, and not its size. The other quantities are unchecked. No measured shift was compared for Lu. Measured with Y alone, in other stacks: −0.14 V for 0.1 nm of its oxide, and −0.22 V for 0.7 nm (Zheng et al., IEEE Transactions on Electron Devices, 2022).", "limits": "There is no silicon channel, gate metal or fixed charge, and the layer was put at the interface by hand. The potentials have no explicit long-range electrostatics. PET-MAD's energies favour large dipoles more than r²SCAN's do, so it probably exaggerates differences between layers. The slab's free faces can set its gap. The melt's height is fixed by an assumed volume for each oxide, which the added thickness mostly repeats.", "note": "This is one small glass. Its step scatters from glass to glass by 0.6 to 1.2 V, depending on the layer, so only the mean of many is a prediction. A state's shares are as the DFT code divides it among the atoms, and another division would give other shares.", "zero_of_the_shifts": "The blank only adds HfO₂ to HfO₂, which should shift nothing, yet its vacuum step lies 0.26 ± 0.05 V from that of the stack with no layer, for an unknown cause. So the zero of these shifts is unsure by about that much, and those from the blank were mostly more negative than the measured ones.", "threshold_shift_of_all_cells_V": {"mean": -0.288, "standard_error": 0.077, "cells": 128, "mean_from_the_stack_with_no_layer": -0.024}, "r2SCAN": {"vacuum_step_hafnia_less_silica_eV": -0.858, "slab_gap_eV": 4.225, "highest_filled_state_shares": {"O": 0.95, "Si": 0.0, "Hf": 0.05, "Lu": 0.0, "Y": 0.0}, "lowest_empty_state_shares": {"O": 0.46, "Si": 0.01, "Hf": 0.49, "Lu": 0.02, "Y": 0.01}, "threshold_shift_V": -0.438, "largest_force_left_eV_per_angstrom": 0.084, "dopants": {"Lu": {"effective_coordination_number": 5.61, "oxygen_bond_angstrom": 2.26, "share_of_its_oxygens_on_Si": 0.55, "share_of_its_oxygens_on_Hf": 0.55}, "Y": {"effective_coordination_number": 5.37, "oxygen_bond_angstrom": 2.264, "share_of_its_oxygens_on_Si": 0.48, "share_of_its_oxygens_on_Hf": 0.48}}, "Si_O_Si_bridges": 42, "oxygens_on_one_Si": 12, "O_O_bonds": 0}, "structure_from_the_learned_potentials": {"cell_angstrom": [10.5, 10.5, 29.0], "elements": "O O Si O O O O Si O O O Si O O O Si O Si Si O O O O O O O Si O Si Si O O O Si O O Si O Si O Si O O O O Si O O Si O Si O O O O Si O O Si O O Si Si O O Si Si O Si Si O O O O Hf O O O O O O O O O Hf Hf O Hf Hf O O Hf O Hf O O O Hf O Hf Hf O O O O O O Hf Hf O O O Hf Hf O O Hf O Hf O O Hf O O O Hf O O O O Hf Hf O Hf O O O Hf O O O O Hf Hf Lu O Y Lu O O O O O Y O O O Y Y O Y Y O O", "tags": "10001001100001100100101100100110101011111001100111110011100001001111001122121112221222121112211211212121222122111212121122221221111222112111212111111111111111111111", "positions_angstrom": [[6.388, 9.05, 9.974], [10.329, 9.98, 5.524], [3.38, 1.358, 6.228], [6.757, 5.049, 8.421], [0.761, 9.37, 10.018], [6.169, 8.656, 5.724], [4.841, 9.188, 7.906], [3.607, 8.695, 12.032], [7.704, 9.139, 15.859], [3.032, 5.545, 5.299], [8.821, 7.913, 5.6], [7.364, 7.682, 6.268], [7.902, 3.769, 6.452], [8.211, 7.453, 10.517], [3.357, 2.072, 10.56], [0.332, 0.782, 6.343], [10.494, 8.426, 7.633], [4.256, 2.059, 9.208], [10.331, 9.633, 8.722], [9.469, 2.91, 8.448], [9.569, 4.1, 11.05], [4.723, 3.605, 9.048], [5.09, 5.779, 10.36], [5.288, 0.83, 9.494], [10.488, 4.592, 6.744], [1.016, 7.548, 5.334], [10.27, 3.641, 9.675], [3.54, 8.05, 5.962], [9.413, 3.357, 6.888], [4.034, 5.518, 11.563], [9.061, 3.508, 13.545], [0.295, 0.471, 7.946], [0.983, 2.639, 10.002], [10.304, 8.426, 6.002], [3.711, 7.046, 12.158], [1.853, 0.997, 5.907], [0.588, 9.364, 11.621], [7.954, 8.539, 13.114], [4.086, 0.452, 14.168], [8.567, 5.976, 12.635], [2.171, 3.077, 11.0], [9.912, 2.078, 6.02], [6.963, 6.157, 5.964], [2.712, 4.649, 11.048], [0.6, 4.944, 9.15], [3.625, 4.202, 6.065], [1.872, 6.428, 7.465], [1.992, 8.846, 12.342], [7.723, 8.459, 9.333], [3.93, 9.242, 10.542], [5.922, 4.506, 9.718], [0.077, 0.188, 12.278], [3.558, 1.579, 7.834], [3.666, 2.724, 5.376], [6.683, 3.715, 10.88], [5.046, 9.725, 9.433], [4.288, 9.566, 13.241], [4.324, 0.111, 5.76], [2.386, 6.914, 5.981], [5.187, 4.408, 6.433], [7.48, 7.823, 7.867], [8.668, 7.492, 12.066], [4.714, 9.126, 6.305], [2.556, 3.998, 7.289], [10.24, 7.987, 12.053], [9.65, 4.717, 12.57], [8.614, 9.21, 14.463], [4.79, 1.75, 13.423], [6.7, 4.818, 6.81], [1.29, 4.928, 7.701], [2.465, 0.801, 14.354], [8.792, 9.674, 9.207], [6.434, 5.538, 23.636], [1.183, 8.292, 21.876], [8.251, 0.825, 16.372], [1.175, 5.565, 21.684], [4.548, 0.454, 15.74], [1.127, 4.3, 18.15], [8.357, 7.259, 18.162], [4.687, 8.294, 21.864], [4.686, 0.319, 21.679], [6.434, 0.288, 23.632], [1.19, 1.712, 18.314], [2.931, 5.54, 23.63], [9.936, 9.412, 22.173], [8.182, 1.575, 23.269], [2.999, 4.286, 20.062], [8.182, 6.824, 23.266], [2.768, 7.858, 17.885], [9.463, 2.389, 16.614], [3.55, 5.884, 17.47], [4.683, 1.577, 23.263], [4.682, 3.043, 21.874], [4.67, 10.354, 19.449], [2.847, 9.762, 20.01], [9.933, 7.977, 23.701], [1.83, 7.456, 16.053], [8.31, 0.143, 19.525], [6.431, 7.98, 23.688], [4.634, 5.318, 19.365], [4.683, 6.829, 23.258], [0.899, 7.117, 18.509], [6.431, 2.729, 23.697], [6.429, 4.41, 20.083], [1.179, 3.04, 21.873], [9.93, 5.535, 23.636], [8.189, 8.289, 21.876], [1.01, 0.077, 19.388], [9.928, 4.159, 22.166], [9.93, 2.727, 23.694], [6.123, 6.716, 19.05], [9.918, 4.654, 20.027], [7.952, 5.589, 19.457], [2.93, 4.16, 22.166], [1.643, 9.648, 17.68], [2.937, 7.979, 23.687], [6.534, 8.021, 17.551], [9.937, 0.287, 23.645], [10.064, 3.1, 18.48], [9.287, 10.186, 17.758], [2.931, 2.728, 23.693], [2.936, 9.412, 22.162], [8.189, 0.313, 21.688], [4.684, 5.564, 21.681], [9.922, 9.486, 20.077], [1.182, 1.576, 23.265], [2.938, 0.288, 23.63], [4.66, 8.892, 18.037], [5.476, 4.14, 17.646], [6.528, 9.639, 19.976], [5.452, 2.211, 16.986], [6.433, 4.161, 22.168], [8.18, 3.036, 21.873], [1.18, 6.826, 23.265], [10.031, 5.858, 15.834], [4.127, 1.334, 18.294], [8.181, 5.564, 21.684], [1.448, 5.585, 19.665], [3.144, 6.853, 19.676], [6.429, 4.593, 14.805], [1.179, 0.317, 21.684], [8.418, 4.346, 17.977], [6.44, 9.412, 22.162], [4.844, 5.223, 15.937], [0.234, 1.697, 13.757], [3.88, 3.053, 16.007], [1.53, 5.057, 16.225], [2.462, 1.344, 16.568], [1.307, 2.938, 15.307], [10.036, 8.496, 14.767], [8.93, 0.34, 14.465], [6.943, 2.173, 15.634], [4.652, 4.527, 12.678], [3.119, 3.297, 13.922], [0.543, 5.327, 13.083], [6.931, 0.937, 18.029], [9.531, 1.678, 19.754], [1.15, 7.209, 13.946], [8.426, 4.33, 15.745], [3.176, 5.363, 14.768], [10.113, 8.01, 16.991], [6.431, 3.287, 12.994], [1.601, 2.732, 12.465], [5.855, 6.922, 16.183]]}, "structure_after_r2SCAN": {"cell_angstrom": [10.5, 10.5, 29.0], "elements": "O O Si O O O O Si O O O Si O O O Si O Si Si O O O O O O O Si O Si Si O O O Si O O Si O Si O Si O O O O Si O O Si O Si O O O O Si O O Si O O Si Si O O Si Si O Si Si O O O O Hf O O O O O O O O O Hf Hf O Hf Hf O O Hf O Hf O O O Hf O Hf Hf O O O O O O Hf Hf O O O Hf Hf O O Hf O Hf O O Hf O O O Hf O O O O Hf Hf O Hf O O O Hf O O O O Hf Hf Lu O Y Lu O O O O O Y O O O Y Y O Y Y O O", "tags": "10001001100001100100101100100110101011111001100111110011100001001111001122121112221222121112211211212121222122111212121122221221111222112111212111111111111111111111", "positions_angstrom": [[6.438, 9.029, 9.985], [10.329, 9.98, 5.524], [3.38, 1.358, 6.228], [6.757, 5.049, 8.421], [0.836, 9.328, 9.949], [6.169, 8.656, 5.724], [4.841, 9.188, 7.906], [3.682, 8.47, 11.951], [7.895, 8.715, 15.753], [3.032, 5.545, 5.299], [8.821, 7.913, 5.6], [7.364, 7.682, 6.268], [7.902, 3.769, 6.452], [8.258, 7.32, 10.412], [3.394, 2.003, 10.558], [0.332, 0.782, 6.343], [10.494, 8.426, 7.633], [4.283, 2.036, 9.2], [10.331, 9.633, 8.722], [9.469, 2.91, 8.448], [9.682, 3.937, 11.072], [4.723, 3.605, 9.048], [5.11, 5.692, 10.411], [5.301, 0.789, 9.489], [10.488, 4.592, 6.744], [1.016, 7.548, 5.334], [10.322, 3.589, 9.648], [3.54, 8.05, 5.962], [9.413, 3.357, 6.888], [4.007, 5.291, 11.533], [9.015, 3.287, 13.47], [0.295, 0.471, 7.946], [1.045, 2.564, 9.854], [10.304, 8.426, 6.002], [3.629, 6.809, 12.16], [1.853, 0.997, 5.907], [0.67, 9.201, 11.547], [8.056, 8.351, 12.96], [4.356, 0.068, 14.078], [8.638, 5.812, 12.53], [2.155, 2.965, 10.945], [9.912, 2.078, 6.02], [6.963, 6.157, 5.964], [2.642, 4.55, 10.975], [0.598, 4.931, 9.15], [3.625, 4.202, 6.065], [1.872, 6.428, 7.465], [2.09, 8.732, 12.259], [7.755, 8.42, 9.333], [3.981, 9.066, 10.481], [5.956, 4.466, 9.708], [0.112, -0.012, 12.235], [3.558, 1.579, 7.834], [3.666, 2.724, 5.376], [6.788, 3.628, 10.772], [5.087, 9.677, 9.432], [4.496, 9.176, 13.161], [4.324, 0.111, 5.76], [2.386, 6.914, 5.981], [5.187, 4.408, 6.433], [7.48, 7.823, 7.867], [8.786, 7.308, 11.936], [4.714, 9.126, 6.305], [2.556, 3.998, 7.289], [10.37, 7.767, 11.872], [9.667, 4.536, 12.592], [8.758, 8.867, 14.343], [5.016, 1.349, 13.278], [6.7, 4.818, 6.81], [1.29, 4.928, 7.701], [2.765, 0.425, 14.25], [8.812, 9.653, 9.248], [6.351, 5.009, 23.441], [1.101, 7.763, 21.68], [8.36, 0.415, 16.287], [1.092, 5.035, 21.489], [4.87, 0.026, 15.62], [1.039, 3.96, 17.904], [8.3, 6.776, 18.088], [4.604, 7.765, 21.669], [4.603, -0.21, 21.484], [6.351, -0.241, 23.436], [1.201, 1.3, 18.169], [2.848, 5.01, 23.435], [9.853, 8.883, 21.978], [8.099, 1.046, 23.073], [2.894, 3.811, 19.854], [8.1, 6.295, 23.071], [2.71, 7.407, 17.724], [9.538, 2.021, 16.425], [3.508, 5.463, 17.308], [4.601, 1.048, 23.067], [4.599, 2.514, 21.678], [4.567, 9.846, 19.294], [2.735, 9.238, 19.797], [9.85, 7.448, 23.505], [1.754, 6.956, 15.894], [8.287, -0.318, 19.388], [6.348, 7.45, 23.492], [4.554, 4.825, 19.198], [4.6, 6.3, 23.062], [0.851, 6.821, 18.412], [6.348, 2.2, 23.502], [6.335, 3.885, 19.911], [1.096, 2.511, 21.678], [9.848, 5.006, 23.441], [8.107, 7.76, 21.68], [0.886, -0.421, 19.09], [9.846, 3.63, 21.971], [9.847, 2.198, 23.498], [6.051, 6.229, 18.965], [9.876, 4.175, 19.849], [7.871, 5.08, 19.325], [2.847, 3.631, 21.971], [1.796, 9.327, 17.389], [2.854, 7.45, 23.492], [6.476, 7.537, 17.52], [9.854, -0.242, 23.45], [10.072, 2.656, 18.332], [9.498, 9.838, 17.65], [2.848, 2.199, 23.498], [2.854, 8.882, 21.967], [8.106, -0.216, 21.493], [4.602, 5.035, 21.485], [9.834, 8.974, 19.909], [1.099, 1.046, 23.07], [2.855, -0.242, 23.434], [4.598, 8.402, 17.881], [5.478, 3.711, 17.488], [6.46, 9.146, 19.759], [5.522, 1.749, 16.852], [6.35, 3.631, 21.972], [8.097, 2.507, 21.678], [1.097, 6.297, 23.069], [9.824, 5.382, 15.871], [4.167, 0.86, 18.138], [8.098, 5.034, 21.489], [1.378, 5.172, 19.471], [3.092, 6.38, 19.511], [6.324, 4.176, 14.63], [1.096, -0.212, 21.489], [8.31, 3.775, 17.91], [6.357, 8.883, 21.967], [4.774, 4.776, 15.82], [0.072, 1.552, 13.665], [3.959, 2.589, 15.857], [1.357, 4.568, 15.893], [2.514, 0.858, 16.467], [1.362, 2.44, 15.13], [10.155, 8.089, 14.574], [9.037, -0.006, 14.376], [7.064, 1.813, 15.566], [4.614, 4.156, 12.499], [3.221, 2.764, 13.788], [0.534, 5.077, 13.241], [7.017, 0.466, 17.87], [9.535, 1.205, 19.604], [1.438, 6.958, 13.755], [8.228, 3.899, 15.728], [3.144, 4.898, 14.599], [9.998, 7.417, 16.771], [6.476, 2.996, 12.817], [1.558, 2.545, 12.376], [5.896, 6.431, 16.112]]}, "run_times": ["melt and quench of 2 cells with the learned potential PET-MAD, 64 runs (164 atoms): 2,551 to 5,134 s each on 4 vCPUs (AMD EPYC, Intel Xeon).", "r²SCAN relaxation, 128 runs (164 atoms): 140 to 786 s each on 16 vCPUs (AMD EPYC, Intel Xeon).", "HSE06 single point, 4 runs (164 atoms): 558 to 772 s each on 16 vCPUs (AMD EPYC)."]}